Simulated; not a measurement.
{"formula": "ZrTiAu4", "space_group": "P4/mmm", "property": "relaxed structure and formation energy", "method": {"name": "r²SCAN", "program": "our DFT code", "known_error": "On alloys and other crystals with few anions or none in our tests, it missed measured formation enthalpies by 0.05 eV per atom and volumes by 1.5% on average. Its competing phases and elements may have used any of our builds. Put on one zero, their energies agreed within 0.13 meV per atom in nine of ten, but about one magnetic run in fifty ended in another state."}, "notes": ["A learned potential took the relaxation's first steps, and DFT finished it. No distortion of lower symmetry was looked for, except any that an order of spins or orbitals brings, so the crystal may be unstable against one.", "The values with spin–orbit coupling rest on a further run, with no atom moved and the spins started along c. All the others leave it out. In our tests on six compounds, our DFT code and VASP differed by 0.01 eV per atom on average in the coupling's effect on the formation energy.", "The hull is built from a list of measured and predicted phases of these elements, in the same method. Most of those were relaxed by a learned potential and then loosely by DFT, which in a few left the potential's cell as it was.", "In our tests the cohesive energies of 22 transition metals missed by 0.4 eV per atom on average, and a compound carries its elements' errors in proportion.", "The states at the Fermi level are averaged over about 0.1 eV.", "A label such as Au1 counts that element's sites, in the structure's order.", "The formation energy is relative to ω-Zr (lower in r²SCAN than its usual form), ω-Ti (lower in r²SCAN than its usual form) and fcc Au.", "Our list of phases has no other structure of this formula, so none was compared.", "r²SCAN can give a metal moments that are too large, or that the real one lacks, and can choose the wrong order."], "values": {"formation_energy_eV_per_atom": -0.551, "energy_above_hull_meV_per_atom": 12, "cohesive_energy_eV_per_atom": 4.56, "band_gap_eV": 0.0, "states_at_fermi_level_per_eV_per_atom": 0.35, "unenhanced_sommerfeld_coefficient_mJ_per_K2_per_mol_of_atoms": 0.82, "density_g_per_cm3": 14.36, "volume_Å3_per_atom": 17.86, "magnetic_order": "ferromagnetic", "kind_of_order_is_decided_in_this_method": true, "net_moment_μB_per_formula_unit": 0.34, "formation_energy_with_spin_orbit_eV_per_atom": -0.582, "band_gap_with_spin_orbit_eV": 0.0, "states_at_fermi_level_with_spin_orbit_per_eV_per_atom": 0.38, "dimensions_of_bonding": 3, "is_polar": false, "nearest_neighbours_Å": {"Au–Au": 2.79, "Ti–Au": 2.84, "Zr–Au": 2.9}, "neighbours": {"Zr": "10 Au (8 at 2.90 and 2 at 2.95 Å) and 4 Zr at 3.51 Å", "Ti": "10 Au (2 at 2.84 and 8 at 2.85 Å)", "Au1": "5 Au (1 at 2.79 and 4 at 2.87 Å), 4 Ti at 2.85 Å and 1 Zr at 2.95 Å", "Au2": "1 Ti at 2.84 Å, 5 Au (4 at 2.87 and 1 at 3.02 Å) and 4 Zr at 2.90 Å"}, "shortest_distances_of_other_pairs_Å": {"Ti–Ti": 3.51}, "lowest_mixture_of_other_formulas": [{"formula": "ZrAu2", "space_group": "I4/mmm", "share_of_atoms": 0.5, "formation_energy_eV_per_atom": -0.637, "structure_is_from": "the Materials Project"}, {"formula": "TiAu2", "space_group": "Cmcm", "share_of_atoms": 0.5, "formation_energy_eV_per_atom": -0.489, "structure_is_from": "our own calculations"}], "energy_above_that_mixture_meV_per_atom": 12}, "structure": {"cell": {"a": 3.511, "c": 8.697}, "sites": [["Zr", "1a", 0, 0, 0], ["Ti", "1d", 0.5, 0.5, 0.5], ["Au", "2g", 0, 0, 0.3393], ["Au", "2h", 0.5, 0.5, 0.1734]], "relaxed_in": "r²SCAN", "before_relaxation": {"source": "a calculated one from the Alexandria database", "space_group": "P4/mmm", "cell": {"a": 3.536, "c": 8.766}, "sites": [["Zr", "1a", 0, 0, 0], ["Ti", "1d", 0.5, 0.5, 0.5], ["Au", "2g", 0, 0, 0.3398], ["Au", "2h", 0.5, 0.5, 0.1734]]}}, "run_times": {"relaxation_and_ground_state": ["The learned potential PET-MAD, first guess at the structure, which DFT may not use (6 atoms): 13 s on 4 vCPUs (AMD EPYC).", "Our DFT code, r²SCAN single point, 9 runs: from 8 s (6 atoms, 100 k-points, spin-polarised) to 73 s (12 atoms, 192 k-points, spin-polarised, light settings) on 4 vCPUs (AMD EPYC), summing to 3.5 min.", "Our DFT code, r²SCAN single point, 5 runs (spin-polarised): from 13 s (12 atoms, 392 k-points) to 82 s (24 atoms, 216 k-points, light settings) on 16 vCPUs (AMD EPYC), summing to 3.1 min.", "Our DFT code, r²SCAN relaxation (6 atoms, 384 k-points, spin-polarised, 4 steps): 10 s on 16 vCPUs (AMD EPYC).", "Our DFT code, r²SCAN single point (12 atoms, 192 k-points, spin-polarised, light settings): 33 s on 4 vCPUs (AMD EPYC).", "Our DFT code, r²SCAN single point with band energies (6 atoms, 784 k-points, bands at 205 k-points, spin-polarised): 10 s on 16 vCPUs (AMD EPYC).", "Our DFT code, r²SCAN single point with density of states (6 atoms, 216 k-points, 1,728-point k-mesh for the density of states, spin-polarised): 31 s on 4 vCPUs (AMD EPYC).", "Our DFT code, r²SCAN+SOC single point with density of states (6 atoms, 216 k-points, 1,728-point k-mesh for the density of states): 20 s on 16 vCPUs (AMD EPYC).", "Together these used 80 vCPU-minutes."]}}